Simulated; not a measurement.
{"formula": "La4PdN", "space_group": "C2/c", "property": "Bader charges", "method": {"name": "r²SCAN, with Bader's analysis of the density", "program": "our DFT code", "known_error": "In our tests on over 100 crystals, our DFT code's and VASP's mean charges of an element differed by 0.01 e in the median, and by about 0.3 e at most, in perchlorates, where our DFT code's match a calculation with all the electrons."}, "notes": ["Sites are numbered by element in the order of the structure's list, and are given only where an element's atoms differ by 0.05 e or more.", "A Bader charge is not an oxidation state: in a salt it's usually smaller, and in an alloy it also counts how the atoms share the space.", "Our own script averages the atoms' charges, and gives any maximum of the density on a bond between two like atoms of a non-metal or metalloid to those atoms.", "Electrons between the atoms, as in an electride, count as an atom's unless the density has a maximum there."], "caution": "The crystal's structure or ground state is in some doubt; see the notes after the results.", "structure": {"cell": {"a": 8.125, "b": 14.691, "c": 6.507, "beta": 121.35}, "sites": [["La", "8f", 0.1447, 0.1985, 0.1442], ["La", "8f", 0.2316, 0.0468, 0.6941], ["Pd", "4e", 0, 0.6117, 0.25], ["N", "4e", 0, 0.0698, 0.25]], "relaxed_in": "r²SCAN", "starting_structure": "a calculated one from the Alexandria database"}, "values": {"mean_charges_e": {"La": 0.92, "Pd": -1.88, "N": -1.8}, "charges_of_unlike_sites_e": {"La1": 0.7, "La2": 1.14}, "mean_basin_volumes_Å3": {"La": 29.0, "Pd": 34.8, "N": 15.2}}, "ground_state": {"method": "r²SCAN", "program": "our DFT code", "energy_above_hull_meV_per_atom": 103, "magnetic_order": "none", "kind_of_order_is_decided_in_this_method": false}, "notes_on_the_results": {"notes": ["The remaining notes are on the crystal's structure and ground state.", "The magnetic order is undecided, since the lowest states are too close to rank with confidence."]}, "run_times": {"this_property": ["Our DFT code, r²SCAN single point with Bader charges (12 atoms, 288 k-points): 15 s on 16 vCPUs (AMD EPYC)."]}}